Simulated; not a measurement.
{"formula": "AgGaSiS4", "space_group": "I-4", "property": "orbital make-up of the electronic states", "method": {"name": "r²SCAN, with Löwdin's projections of the states", "program": "our DFT code", "known_error": "In our tests on 61 crystals, our DFT code and VASP agreed within 0.05 eV on a centre and 1 point on a share nine times in ten, but another choice of orbitals often changes a share by 10 to 60% of itself, and typically moves a centre by 0.1 eV, or by 0.3 for an early metal's d and 0.7 for a metal's p."}, "notes": ["Our DFT code projects the states on free atoms' orbitals, made orthogonal by Löwdin's method, and our own script averages over energy, so counts and shares are approximate.", "A shell's centre is the mean energy of the middle 80% of its filled states, over all its element's atoms, and its marks are the means around their 10% and 90% points. Its count includes its share of the bonds, so a formally empty shell has one too.", "The shares of the highest filled and the lowest empty state are means over any states that are degenerate with them. Those within 0.3 eV can differ, since a flatter band nearby can outweigh that state.", "The remaining notes are on the crystal's structure and ground state.", "r²SCAN puts Cu's and Ag's filled d levels too high, so such a compound's gap is typically 0.6 to 1.1 eV too narrow, and can close."], "caution": "Some of these results are doubtful; see the notes after them.", "structure": {"cell": {"a": 5.735, "c": 9.425}, "sites": [["Ag", "2a", 0, 0, 0], ["Ga", "2b", 0, 0, 0.5], ["Si", "2c", 0, 0.5, 0.25], ["S", "8g", 0.2093, 0.253, 0.3617]], "relaxed_in": "r²SCAN", "starting_structure": "a calculated one from the Alexandria database"}, "values": {"filled_shells": {"Ag 4d": {"electrons_per_atom": 9.8, "centre_eV": -2.56, "lower_mark_eV": -3.9, "upper_mark_eV": -0.7}, "Ga 4s": {"electrons_per_atom": 1.0, "centre_eV": -7.84, "lower_mark_eV": -13.7, "upper_mark_eV": -3.9}, "Ga 4p": {"electrons_per_atom": 1.7, "centre_eV": null, "lower_mark_eV": null, "upper_mark_eV": -1.7}, "Si 3p": {"electrons_per_atom": 2.2, "centre_eV": null, "lower_mark_eV": null, "upper_mark_eV": -2.6}, "S 3p": {"electrons_per_atom": 4.6, "centre_eV": -2.76, "lower_mark_eV": -5.9, "upper_mark_eV": -0.6}}, "shares_within_0.3_eV_of_the_valence_band_top_percent": {"S 3p": 67, "Ag 4d": 27, "Si 3p": 1, "Ga 4p": 1, "the rest": 4}, "shares_within_0.3_eV_of_the_conduction_band_bottom_percent": {"Ga 4s": 24, "S 3p": 17, "Ga 4p": 2, "Si 3p": 1, "Ag 4d": 1, "the rest": 56}, "shares_of_the_highest_filled_state_percent": {"S 3p": 68, "Ag 4d": 27, "the rest": 3}, "shares_of_the_lowest_empty_state_percent": {"Ga 4s": 24, "S 3p": 13, "Ag 4d": 1, "the rest": 62}}, "ground_state": {"method": "r²SCAN", "program": "our DFT code", "energy_above_hull_meV_per_atom": 0, "magnetic_order": "none"}, "notes_on_the_results": {"notes": ["Part of Ga 4p lies far down, among the s bands, which pull its lower mark down to −13.4 eV, and can pull its centre too, which comes out at −6.23 eV, so neither is given as a value.", "Part of Si 3p lies far down, among the s bands, which pull its lower mark down to −13.0 eV, and can pull its centre too, which comes out at −6.80 eV, so neither is given as a value.", "Energies are from the valence-band top, and states are counted down to −12 eV, or −17 for Ga 4s, Ga 4p, Si 3p and S 3p. A shell may have gaps between its marks, so its centre is a mean and needn't be a level. Weight in a distant band can pull a mark far out, and the centre too.", "The rest of the states lies in shells that aren't named, such as most elements' outer s, or in no orbital, as between the atoms. At the conduction-band bottom it is so large that the named shells are a poor description. Most metals' empty p shells aren't projected on, so their neighbours' counts and shares take in part of that weight."]}, "run_times": {"this_property": ["Our DFT code, r²SCAN single point with density of states (7 atoms, 6×6×6 k-mesh, 12×12×12 k-mesh for the density of states): 40 s on 16 vCPUs (AMD EPYC)."]}}